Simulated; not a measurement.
{"formula": "C14H18O12S2Zn", "space_group": "P-1", "property": "orbital make-up of the electronic states", "method": {"name": "r²SCAN+rVV10, with Löwdin's projections of the states", "program": "our DFT code", "known_error": "In our tests on 61 crystals, our DFT code and VASP agreed within 0.05 eV on a centre and 1 point on a share nine times in ten, but another choice of orbitals often changes a share by 10 to 60% of itself, and typically moves a centre by 0.1 eV, or by 0.3 for an early metal's d and 0.7 for a metal's p."}, "notes": ["Our DFT code projects the states on free atoms' orbitals, made orthogonal by Löwdin's method, and our own script averages over energy, so counts and shares are approximate.", "A shell's centre is the mean energy of the middle 80% of its filled states, over all its element's atoms, and its marks are the means around their 10% and 90% points. Its count includes its share of the bonds, so a formally empty shell has one too.", "What a shell has below the lowest energy that is counted, as in the 2s bands of N, O and F, is left out, so its count can be short.", "In our tests against measurement (in arXiv:1505.05245 and arXiv:2007.11150), r²SCAN put the d states of Zn and Cd 1.6 to 3.2 eV too high.", "Energies are from the valence-band top, and states are counted down to −12 eV, or −17 for Zn 3d. A shell may have gaps between its marks, so its centre is a mean and needn't be a level. Weight in a distant band can pull a mark far out, and the centre too.", "The shares of the highest filled and the lowest empty state are means over any states that are degenerate with them. Those within 0.3 eV can differ, since a flatter band nearby can outweigh that state.", "The rest of the states lies in shells that aren't named, such as most elements' outer s, or in no orbital, as between the atoms. Most metals' empty p shells aren't projected on, so their neighbours' counts and shares take in part of that weight.", "The remaining notes are on the crystal's structure and ground state.", "The gap in r²SCAN+rVV10 is typically 20 to 30% too narrow, by our tests."], "values": {"filled_shells": {"Zn 3d": {"electrons_per_atom": 10.0, "centre_eV": -4.42, "lower_mark_eV": -6.0, "upper_mark_eV": -2.5}, "H 1s": {"electrons_per_atom": 0.5, "centre_eV": -6.78, "lower_mark_eV": -10.0, "upper_mark_eV": -3.4}, "C 2p": {"electrons_per_atom": 2.6, "centre_eV": -5.01, "lower_mark_eV": -9.5, "upper_mark_eV": -1.3}, "O 2p": {"electrons_per_atom": 4.8, "centre_eV": -4.3, "lower_mark_eV": -8.3, "upper_mark_eV": -1.5}, "S 3p": {"electrons_per_atom": 2.4, "centre_eV": -5.08, "lower_mark_eV": -7.6, "upper_mark_eV": -0.4}}, "shares_within_0.3_eV_of_the_valence_band_top_percent": {"O 2p": 52, "S 3p": 19, "C 2p": 11, "Zn 3d": 3, "H 1s": 2, "the rest": 13}, "shares_within_0.3_eV_of_the_conduction_band_bottom_percent": {"C 2p": 74, "O 2p": 16, "S 3p": 3, "H 1s": 1, "the rest": 7}, "shares_of_the_highest_filled_state_percent": {"O 2p": 53, "S 3p": 18, "C 2p": 11, "Zn 3d": 4, "H 1s": 1, "the rest": 13}, "shares_of_the_lowest_empty_state_percent": {"C 2p": 76, "O 2p": 15, "S 3p": 1, "H 1s": 1, "the rest": 6}}, "structure": {"cell": {"a": 5.356, "b": 6.85, "c": 11.995, "alpha": 90.8, "beta": 95.89, "gamma": 101.68}, "sites": [["Zn", "1a", 0, 0, 0], ["H", "2i", 0.0357, 0.6597, 0.9028], ["H", "2i", 0.0954, 0.0227, 0.676], ["H", "2i", 0.0988, 0.6086, 0.4556], ["H", "2i", 0.1062, 0.7087, 0.2578], ["H", "2i", 0.1036, 0.133, 0.478], ["H", "2i", 0.1682, 0.2636, 0.18], ["H", "2i", 0.3015, 0.3962, 0.8868], ["H", "2i", 0.3098, 0.5836, 0.7393], ["H", "2i", 0.4776, 0.6091, 0.9079], ["C", "2i", 0.2705, 0.1048, 0.6466], ["C", "2i", 0.2751, 0.689, 0.4275], ["C", "2i", 0.2779, 0.7441, 0.3166], ["C", "2i", 0.2745, 0.1629, 0.5368], ["C", "2i", 0.4925, 0.3025, 0.3772], ["C", "2i", 0.4984, 0.7386, 0.5017], ["C", "2i", 0.4958, 0.1514, 0.7191], ["O", "2i", 0.1035, 0.2669, 0.1004], ["O", "2i", 0.2495, 0.8496, 0.0862], ["O", "2i", 0.2882, 0.6069, 0.6561], ["O", "2i", 0.2837, 0.1481, 0.9024], ["O", "2i", 0.2936, 0.2506, 0.314], ["O", "2i", 0.3125, 0.5397, 0.8717], ["S", "2i", 0.4889, 0.0512, 0.8567]], "relaxed_in": "r²SCAN+rVV10", "starting_structure": "a measured one from the Crystallography Open Database"}, "ground_state": {"method": "r²SCAN+rVV10", "program": "our DFT code", "energy_above_hull_meV_per_atom": 162, "magnetic_order": "none"}, "notes_on_the_results": {"notes": ["The remaining notes are on the crystal's structure and ground state.", "Its volume ends 5% smaller than in the measured structure from which it began. The calculation leaves out thermal and zero-point expansion."]}, "run_times": {"this_property": ["Our DFT code, r²SCAN+rVV10 single point with density of states (47 atoms, 60 k-points, 495-point k-mesh for the density of states): 1.9 min on 16 vCPUs (AMD EPYC)."]}}